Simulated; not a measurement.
{"formula": "Gd3AgSnS7", "space_group": "P6_3", "property": "Mössbauer parameters", "of": {"nucleus": "155Gd"}, "method": {"name": "r²SCAN", "program": "dft", "known_error": "In our tests its isomer shifts missed 17 measured ones by 0.02 mm/s on average, of a range of 0.7."}, "notes": ["The parameters are for atoms at rest. Velocities are for the γ ray of 86.5 keV. The coupling is eQVzz, for the ground level's tabulated quadrupole moment Q of +1270 mb (Stone, IAEA, INDC(NDS)-0833, 2021).", "The isomer shift is against a source in SmPd₃, from the density at the nucleus by a straight line that is fitted to the measured shifts of 17 sites. Thirteen of those sites are in closely related silicides, and none is in an oxide. In our tests on three metals, Vzz was 0.4 to 1.6 times the measured one.", "Spin–orbit coupling is left out, which can move the gradients at and beside Gd and Sn. In our tests it moved some heavy elements' by next to nothing, and Bi's in Bi₂Se₃ by over half.", "The gradients are those of the magnetic state, whose order, uneven filling of the orbitals or slight distortion can give a site a gradient or an asymmetry that the structure's symmetry forbids.", "The remaining notes are on the crystal's structure and ground state.", "The gap in r²SCAN is typically 20 to 30% too narrow, by our tests.", "r²SCAN can choose the wrong magnetic order, or give one to a crystal that really has none."], "caution": "The crystal's structure or ground state is in some doubt; see the notes after the results.", "structure": {"cell": {"a": 9.908, "c": 6.229}, "sites": [["Ag", "2a", 0, 0, 0], ["Gd", "6c", 0.1495, 0.3623, 0.2059], ["Sn", "2b", "1/3", "2/3", 0.7707], ["S", "2b", "1/3", "2/3", 0.3883], ["S", "6c", 0.086, 0.5653, 0.9501], ["S", "6c", 0.1198, 0.2728, 0.6303]], "relaxed_in": "r²SCAN", "starting_structure": "a guess, made by putting other elements into another crystal's structure, and relaxing or resizing it with learned potentials"}, "values": {"sites": {"Gd": {"isomer_shift_mm_per_s": 0.58, "quadrupole_coupling_mm_per_s": -4.04, "Vzz_1e21_V_per_m2": -9.17, "asymmetry": 0.22, "Vzz_axis": "at 52° to its shortest bond (to S)"}}}, "ground_state": {"method": "r²SCAN", "program": "dft", "energy_above_hull_meV_per_atom": 17, "magnetic_order": "ferrimagnetic", "kind_of_order_is_decided_in_this_method": false}, "notes_on_the_results": {"notes": ["No hyperfine field is given, since in our tests at Eu and Gd its contact part was 3 to 8 times the whole measured field.", "The remaining notes are on the crystal's structure and ground state.", "The magnetic order is undecided, since the lowest states are too close to rank with confidence."]}, "run_times": {"this_property": ["r²SCAN single point with electric field gradients (24 atoms, 96 k-points, spin-polarised): 5.9 min on 16 vCPUs (Intel Xeon)."]}}